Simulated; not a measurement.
{"formula": "Au3TaTe4", "space_group": "P-43m", "property": "piezoelectric response", "method": {"name": "r²SCAN+rVV10, from the Berry phases and stresses of strained cells, the Born charges and the vibrations at Γ, at 0 K, with the response to a field in r²SCAN", "program": "dft", "known_error": "In our tests of r²SCAN on three crystals like wurtzite, d₃₃ was 2 to 20% from the measured one, and a soft crystal's coefficients, or those whose electrons' and atoms' parts largely cancel, can be much further off."}, "notes": ["The coefficients are the independent ones of one domain, in Voigt's notation, with x along a and y in the plane of a and b. e is for a held strain, and d for a free crystal. Both change sign in the inverted crystal.", "The values leave out spin–orbit coupling.", "The remaining notes are on the crystal's structure and ground state.", "The gap in r²SCAN+rVV10 is typically 20 to 30% too narrow, by our tests."], "structure": {"cell": {"a": 6.212}, "sites": [["Au", "3c", 0, 0.5, 0.5], ["Ta", "1b", 0.5, 0.5, 0.5], ["Te", "4e", 0.2468, 0.2468, 0.2468]], "relaxed_in": "r²SCAN+rVV10", "starting_structure": "a calculated one from the Alexandria database"}, "values": {"largest_longitudinal_e_C_per_m2": 0.18, "largest_longitudinal_d_pC_per_N": 5.3, "largest_shear_d_pC_per_N": 9.2, "size_of_hydrostatic_d_pC_per_N": 0.0, "largest_longitudinal_g_mV_m_per_N": 55.6, "largest_thickness_coupling_k2_percent": 0.6, "largest_shear_thickness_coupling_k2_percent": 1.5, "largest_clamped_film_e31f_C_per_m2": 0.18, "largest_harvesting_figure_GPa": 0.34, "e_C_per_m2": {"e14": -0.16}, "d_pC_per_N": {"d14": -9.2}, "elastic_constants_GPa": {"C11": 57.0, "C12": 20.1, "C44": 17.2}}, "ground_state": {"method": "r²SCAN+rVV10", "program": "dft", "energy_above_hull_meV_per_atom": 8, "magnetic_order": "none"}, "notes_on_the_results": {"notes": ["The longitudinal e is largest in size along [111], at −0.18 C/m². Of that, +0.02 comes from the electrons with the atoms held, and −0.20 from the atoms' shifts, to which the vibration at 57 cm⁻¹ (61% Au and 32% Te, by kinetic energy) gives −0.15.", "A plate's most nearly longitudinal thickness vibration has a coupling k² of up to 0.6%, with the plate's normal along [111]. Along it, the static permittivity with the cell held is 10.6, and the stiffness against stretching is 55 GPa. A shear thickness vibration's k² is up to 1.5%, with the normal along [110]. Its motion is along (x, y, z) = (0.00, 0.00, 1.00), with an e of 0.16 C/m² in size and a stiffness at zero field of 17.2 GPa. The static permittivity along that normal is 10.6.", "In a film that its substrate holds in the plane, the transverse coefficient e₃₁,f, which is the charge on its faces for a stretch in the plane, is up to 0.18 C/m² in size, with the film's normal along (x, y, z) = (0.42, 0.42, 0.80). With that normal, e₃₁,f is +0.18 C/m² for a stretch along (x, y, z) = (0.71, −0.71, 0.00), against +0.06 for one across that. Of the +0.18, −0.02 comes from the electrons with the atoms held, and +0.20 from the atoms' shifts, to which the vibration at 57 cm⁻¹ (61% Au and 32% Te, by kinetic energy) gives +0.15. The harvesting figure e₃₁,f²/ε is up to 0.34 GPa, with the normal along (x, y, z) = (0.42, 0.42, 0.80), where the film's relative permittivity is 10.7.", "In size, the largest longitudinal d is 5.3 pC/N, along [111]. The largest voltage coefficient g of a plate with electrodes on its faces, which is d over the free crystal's permittivity, both along its normal, is 55.6 mV m/N, along [111]. The largest shear coefficient of any cut is 9.2 pC/N in size, with the field along [001], and the shear in the plane normal to the field. The crystal isn't polar, so an equal pressure on all sides gives no polarisation."]}, "run_times": {"this_property": ["r²SCAN+rVV10 finite-difference Γ-point phonons with their ground state (8 atoms, 54 k-points): 20 s on 16 vCPUs (AMD EPYC).", "r²SCAN DFPT permittivity and Born charges with their ground state (8 atoms, 54 k-points, further k-points of its own for the field's response): 54 s on 4 vCPUs (AMD EPYC).", "r²SCAN+rVV10 single point with Berry-phase polarisation, 3 runs (8 atoms, 6×6×6 k-mesh): 23 to 44 s each on 4 vCPUs (Intel Xeon), summing to 1.8 min.", "Together these used 16 vCPU-minutes."]}}